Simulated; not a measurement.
{"title": "A matched pair for the selective deposition of HfO₂: HfCp(NMe₂)₃, with no inhibitor, on oxidised Mo and on SiO₂", "precursor": "HfCp(NMe₂)₃ [(cyclopentadienyl)tris(dimethylamido)hafnium]", "series": ["Selective deposition: HfCp(NMe₂)₃ [(cyclopentadienyl)tris(dimethylamido)hafnium], with no inhibitor, on two surfaces. The first is each member in turn, and the second is amorphous SiO₂ with 4.1 OH per nm²", "Selective deposition: each precursor, with no inhibitor, on two surfaces. The first is amorphous MoO₃ with 4.1 OH per nm² (a model of molybdenum's native oxide), and the second is amorphous SiO₂ with 4.1 OH per nm²"], "method": "Plane-wave PAW DFT, on periodic slabs. Learned potentials quenched any glass and proposed the poses and paths, and r²SCAN+rVV10 refined the lowest, so it gives the structures, bond lengths and charges. The other functionals' energies are single points on those structures, with hybrids only where the slab has a gap. A lower pose or path may exist, and only a few sorts of first reaction were searched.", "known_errors": "Such calculations failed our test of whether they predict a measured selectivity. A kinetic rule, which we fixed beforehand, turned their energies into a call of growth on one surface, on the other, or with no selectivity. It was right for 22 of 50 published cases (44%), where always saying “no selectivity” is right for 25. Of the 25 selective cases it got 6 and had 3 backwards, and it called 9 of the other 25 selective. Where all the functionals agreed it was right for 19 of 38. On 24 further cases it got 11, as does that same guess. This tests the slabs, the energies and that rule together, and says nothing of any one energy's accuracy. The simpler comparisons of rates that are given here weren't tested themselves, and neither they nor the methods' agreement should be read as a forecast of whether or where a film grows. Each surface is one small, ideal patch, which is taken to stay as it is. A rate is that of the most reactive site that was found, however scarce, so a face with few such sites can seem as reactive as one with many. Steps, grain boundaries, dirt, later reactions, the precursor's decomposition in the gas and the growth of nuclei are left out, so a ratio of first steps' rates isn't a film's selectivity. This method's transition states missed our check against measurements: r²SCAN+rVV10 put 18 of 19, mostly of small molecules on silicon and metals, lower against the gas than experiments do, and was off by 0.38 eV on average (76% of their mean size, or 3.7 decades in a rate at 250 °C), and rev-vdW-DF2 by 0.30 eV (59%). A second check judged r²SCAN+rVV10's mean errors by pass marks that we fixed beforehand. Its measurements are mostly of small molecules, and its desorptions mostly of weakly bound ones, near 200 K. The 55 free-energy barriers to desorption from metals were 22% off, mostly too high, which passes, but is no better than guessing one value for all (rev-vdW-DF2 was 30% off, mostly too low, and misses). Without Au and Ag r²SCAN+rVV10's error is 32%, which would miss. The 31 on bare oxides and graphite were 18% off, which passes (rev-vdW-DF2 was 29% off, and misses). The 20 prefactors of desorption were 1.5 decades off, mostly too high, which only just passes, but is no better than guessing one value for all. The 16 free-energy barriers to a first reaction on metals were 26% off, mostly too low, which misses (rev-vdW-DF2 was 26% off, mostly too low, and misses). The 14 free-energy barriers to a layer's decomposition on metals were 51% off, mostly too high, which misses, and is no better than guessing one value for all (rev-vdW-DF2 was 50% off, and misses). The worst was four times too high, in a perfect layer that left its fragments no free site, and 3 more layers gave no value. The 10 chances that a precursor reacts at a collision were 4.2 decades off, too high in 8, which misses, and is no better than guessing one value for all (rev-vdW-DF2 was 4.0 decades off, too high in 8, and misses). About half of those references are our estimates from the dose that saturates a face, whereas the calculation is for its best site. The 12 chances that H₂ or CH₄ reacts at a collision with a metal were 1.6 decades off, too high in 12, which passes (rev-vdW-DF2 was 1.0 decades off, too high in 10, and passes). The 43 full layers' densities were 27% off, which misses. On metals the outcome was right for 42 of 43 molecules that react on heating, and 18 of 27 that leave whole, which misses. Another 5 of its slowest cases hadn't ended. No rate was checked for a precursor of Mo, Ru or Hf, on a native oxide, or for any precursor on a layer. The SiO₂ slab isn't in its lowest form. The values here count from the slab as it was prepared, unless they say otherwise.", "definitions": "Energies are electronic ones, in eV, with no zero-point term. A binding energy, a top and a reaction energy count from the surface and the molecule apart, and are negative where they lie lower. A reaction's top is its highest saddle, or what stands in for one, and its products may lie higher still. Its barrier is that top above the whole molecule's bound state, as it's given. No barrier was searched between that state and the gas or a path's start, so the desorption barrier is taken as the binding's size. A reaction's values are those of the site where its path was followed, and its product may lie lower at another. A table of the fastest reaction's rates takes each method's own fastest at each temperature. A star marks what is bound to the surface, and ·H a molecule or ligand that has taken up a hydrogen.", "rates": {"about": "Rates are by transition-state theory, from each named method's energies on r²SCAN+rVV10's structures, with a value for each temperature. The spread is the range of the methods' logarithms. rev-vdW-DF2 and optB88-vdW are close kin, so their agreement shows little. Gases are ideal, with their translation, rigid rotation, symmetry number and spin. Calculated vibrations are r²SCAN+rVV10's harmonic ones, of the whole molecule and of the surface's light atoms that it engages. A small imaginary one counts as real, and any under 50 cm⁻¹ is raised to that. Estimated vibrations come from a rule of ours, which turns a gas's rigid motions into soft vibrations and is fitted to calculated ones, so their prefactors are only typical ones. On 919 calculated states, most of them outside that fit, it misses the free energy's thermal part by 12% on average (about 13-fold in a rate at 280 °C), and by far more with bulky ligands, so it's shifted to match a like calculated state where there is one. Every site is taken to cover 0.2 nm², to match the calculated one, to ignore its neighbours and to trap each molecule that strikes it while it's empty. Desorption follows from that by detailed balance. “At once” marks a constant over kT/h, about 10¹³ s⁻¹, where this theory fails and no spread is given. A reaction's rate is how fast an unreacted site is converted for good, if that were its only reaction. A product can fall back until its by-product leaves, or until a further step uses it up, which is assumed to take a second. Only the time that a site spends unreacted is counted, so a rate can exceed that step's. A reaction with no barrier, whose product lies below the bound molecule, is taken straight from the gas, with no wait as that molecule, so its rate is an upper limit. The rate includes the wait for a molecule, so it can't exceed the collisions, and methods that all reach that limit may still differ on the barrier. Tunnelling, other conformers and a weakly bound molecule's free gliding are left out, so the spread isn't the whole error. These are single steps on an ideal face, and not rates of growth.", "celsius": [150, 250, 350], "pressures_Pa": {"precursor": 10}}, "surfaces": {"oxidised Mo": {"is": "amorphous MoO₃ with 4.1 OH per nm² (a model of molybdenum's native oxide)", "note": "This is one patch of 1.5 nm² of one glass, whose sites differ from each other and from other patches'. It has a hollow about 5 Å deep. All of its Mo is Mo(VI), where a real native oxide has lower oxides and the metal beneath it, which can take or give electrons.", "slab's_band_edges_from_the_vacuum_eV": {"r²SCAN+rVV10": {"highest_filled": -8.36, "lowest_empty": -6.07}, "HSE06-D3(BJ)": {"highest_filled": -9.15, "lowest_empty": -5.84}}}, "SiO₂": {"is": "amorphous SiO₂ with 4.1 OH per nm²", "note": "This is one patch of 1.5 nm² of one glass, whose sites differ from each other and from other patches'. It has strained small rings, and hollows about 5 Å deep.", "slab's_band_edges_from_the_vacuum_eV": {"r²SCAN+rVV10": {"highest_filled": -8.15, "lowest_empty": -1.93}, "HSE06-D3(BJ)": {"highest_filled": -9.09, "lowest_empty": -1.75}}}}, "precursor_on_the_clean_surfaces": {"oxidised Mo": {"cell": "1.46 nm², 105 atoms before the gas, 1×1 k-points and 540 eV", "doubts": ["Some of these results are doubtful; see the notes after them."], "whole_molecule": {"held_by": "1 bond between its Hf and the face's O", "shortest_distances_Å": {"its Hf to the face's O": 2.27}, "its_most_stretched_bond": "Hf–N, by 7%", "bader_charge_of_the_bound_molecule_e": 0.99, "binding_energy_eV": {"r²SCAN+rVV10": -1.98, "rev-vdW-DF2": -1.55, "optB88-vdW": -1.98, "HSE06-D3(BJ)": -1.93, "spread": "0.43 eV (22%)"}, "vibrations": "calculated", "desorption": {"log10_prefactor_per_second_at_250_C": 20.2, "log10_rate_constant_per_second": {"r²SCAN+rVV10": [-1.7, 2.5, 5.4], "rev-vdW-DF2": [3.4, 6.7, 8.8], "optB88-vdW": [-1.7, 2.5, 5.3], "HSE06-D3(BJ)": [-1.1, 3.0, 5.7], "spread": [5.1, 4.2, 3.5]}}}, "fastest_reaction_by_r²SCAN+rVV10_at_250_C": {"equation": "O–H* + HfCp(NMe₂)₃ → O–Hf(C₅H₅)(NMe₂)₂* + HNMe₂", "doubts": ["Some of these results are doubtful; see the notes after them."], "sort": "exchange of its NMe₂ with the face's O–H", "reaction_energy_with_the_by_product_in_the_gas_eV": {"r²SCAN+rVV10": -1.73, "rev-vdW-DF2": -1.62, "optB88-vdW": -1.86, "HSE06-D3(BJ)": -1.53, "spread": "0.33 eV (19%)"}, "desorption_barrier_of_the_by_product_eV": {"r²SCAN+rVV10": 0.77, "rev-vdW-DF2": 0.65, "optB88-vdW": 0.74, "HSE06-D3(BJ)": 0.69, "spread": "0.12 eV (16%)"}, "vibrations": "calculated", "notes_on_the_results": {"doubts": ["No barrier was found on the path to its product, so its rate is an upper limit."]}}, "log10_rate_of_the_fastest_reaction_per_site_per_second": {"r²SCAN+rVV10": [4.1, 4.1, 4.0], "rev-vdW-DF2": [4.1, 4.1, 4.0], "optB88-vdW": [4.1, 4.1, 4.0], "HSE06-D3(BJ)": [4.1, 4.1, 4.0], "spread": [0.0, 0.0, 0.0]}, "other_reactions": [{"equation": "HfCp(NMe₂)₃ → Hf(C₅H₅)(NMe₂)₂* + NMe₂*", "doubts": ["Some of these results are doubtful; see the notes after them."], "r²SCAN+rVV10": {"reaction_energy_eV": -1.86}, "notes_on_the_results": {"doubts": ["At 250 °C its product mostly falls back.", "Another proposed path, which might be lower, came to nothing in DFT.", "Its reaction energy is that of a lower form of the product, to which no way was calculated."]}}], "notes_on_the_results": {"doubts": ["In r²SCAN+rVV10 both the bound molecule and the face have gained spin, so an electron has probably moved between them, and the binding includes that.", "D3's coefficients for Mo switch near these structures, by a step of about 0.17 eV for each such atom, so HSE06-D3(BJ)'s values are less sure."]}}, "SiO₂": {"cell": "1.45 nm², 101 atoms before the gas, 1×1 k-points and 540 eV", "doubts": ["Some of these results are doubtful; see the notes after them."], "whole_molecule": {"held_by": "1 hydrogen bond between its N and the face's H", "shortest_distances_Å": {"its N to the face's H": 1.6}, "its_most_stretched_bond": "Hf–N, by 5%", "bader_charge_of_the_bound_molecule_e": 0.15, "binding_energy_eV": {"r²SCAN+rVV10": -1.3, "rev-vdW-DF2": -1.15, "optB88-vdW": -1.51, "HSE06-D3(BJ)": -1.37, "ωB97M-V": -1.32, "spread": "0.36 eV (28%)"}, "vibrations": "calculated", "desorption": {"log10_prefactor_per_second_at_250_C": 20.6, "log10_rate_constant_per_second": {"r²SCAN+rVV10": [6.2, 9.0, 10.9], "rev-vdW-DF2": [8.0, 10.4, 12.0], "optB88-vdW": [3.7, 6.9, 9.1], "HSE06-D3(BJ)": [5.4, 8.3, 10.3], "ωB97M-V": [6.0, 8.8, 10.7], "spread": [4.3, 3.5, 2.9]}}}, "fastest_reaction_by_r²SCAN+rVV10_at_250_C": {"equation": "O–H* + HfCp(NMe₂)₃ → O–Hf(C₅H₅)(NMe₂)₂* + HNMe₂", "sort": "exchange of its NMe₂ with the face's O–H", "lengths_at_its_top_Å": {"O–H, parting": 1.85, "H–N, forming": 1.02, "Hf–O, forming": 2.92}, "barrier_eV": "Its top lies below the bound state that is given.", "reaction_energy_with_the_by_product_in_the_gas_eV": {"r²SCAN+rVV10": -1.74, "rev-vdW-DF2": -1.66, "optB88-vdW": -1.95, "HSE06-D3(BJ)": -1.9, "ωB97M-V": -1.85, "spread": "0.29 eV (17%)"}, "desorption_barrier_of_the_by_product_eV": {"r²SCAN+rVV10": 0.58, "rev-vdW-DF2": 0.46, "optB88-vdW": 0.57, "HSE06-D3(BJ)": 0.44, "ωB97M-V": 0.62, "spread": "0.18 eV (31%)"}, "vibrations": "calculated"}, "log10_rate_of_the_fastest_reaction_per_site_per_second": {"r²SCAN+rVV10": [4.1, 4.1, 4.0], "rev-vdW-DF2": [4.1, 4.1, 4.0], "optB88-vdW": [4.1, 4.1, 4.0], "HSE06-D3(BJ)": [4.1, 4.1, 4.0], "ωB97M-V": [4.1, 4.1, 4.0], "spread": [0.0, 0.0, 0.0]}, "other_reactions": [{"equation": "O–H* + HfCp(NMe₂)₃ → O–Hf(NMe₂)₃* + CpH", "doubts": ["Some of these results are doubtful; see the notes after them."], "r²SCAN+rVV10": {"reaction_energy_with_the_by_product_in_the_gas_eV": -0.67}, "notes_on_the_results": {"doubts": ["Another proposed path, which might be lower, came to nothing in DFT."]}}], "notes_on_the_results": {"doubts": ["One of its paths starts from a minimum at about -1.8 eV in r²SCAN+rVV10, which lies below the bound molecule but wasn't counted as whole. A molecule that settles there is held more firmly, and may face higher barriers, than is given."]}}}, "comparison": {"about": "These are calculated steps on ideal slabs, and no forecast of whether or where a film grows, even where the methods agree. A rule that we built on such steps called 22 of 50 published cases of selective deposition rightly (44%), where always saying “no selectivity” gets 25. What follows comes from the same states as the rates above. The precursor's uptake is how often an empty site gains it for at least a second. Where the bound molecule stays that long, every collision is assumed to count, less any that a calculated saddle before that state turns back. Otherwise it's the collisions times the chance of its likeliest reaction that leaves its central atom there. It has a range where a product can fall back or carry that atom off, or where the whole molecule, if it ignored its neighbours, would fill most sites but leaves within a second, as the further step that uses that state up takes a second or no time. Where r²SCAN+rVV10 has a by-product leave within that second, its calculated exit is the further step, and gives no range.", "log10_of_the_precursor's_uptake_on_oxidised Mo_over_that_on_SiO₂": {"r²SCAN+rVV10": [0.0, 0.0, 0.0], "rev-vdW-DF2": [0.0, 0.0, 0.0], "optB88-vdW": [0.0, 0.0, 0.0], "HSE06-D3(BJ)": [0.0, 0.0, 0.0], "spread": [0.0, 0.0, 0.0]}, "at_250_C": "By r²SCAN+rVV10, on oxidised Mo the precursor is taken up by reacting (O–H* + HfCp(NMe₂)₃ → O–Hf(C₅H₅)(NMe₂)₂* + HNMe₂), at about 10^4 s⁻¹. On oxidised Mo DFT didn't search for a barrier on the way to that path's start, so the rate may be too high. On SiO₂ the precursor is taken up by reacting (O–H* + HfCp(NMe₂)₃ → O–Hf(C₅H₅)(NMe₂)₂* + HNMe₂), at about 10^4 s⁻¹. Its calculated uptake is within tenfold on the two by all 4 methods. It's over 1 s⁻¹ on both by all 4 methods."}, "run_times": {"about": "Measured hours of all the calculations that this pair draws on, most of which other records share. A card is a GPU.", "programs": ["dft", "dft", "PET-MAD-S 1.6.0", "dft-python", "simple-dftd3 1.7"], "r²SCAN+rVV10": {"core_hours": 844.62, "card_hours": 0.39}, "rev-vdW-DF2": {"core_hours": 18.05}, "optB88-vdW": {"core_hours": 27.71}, "HSE06-D3(BJ)": {"core_hours": 67.1, "card_hours": 0.09}, "ωB97M-V": {"core_hours": 16.42, "card_hours": 0.17}, "searches, and other runs": {"core_hours": 188.81, "card_hours": 0.24}}}